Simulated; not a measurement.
{"formula": "NH4N5", "space_group": "Pcca", "property": "relaxed structure and formation energy", "method": {"name": "r²SCAN+rVV10", "program": "dft", "known_error": "On molecular and organic crystals with hydrogen in our tests, none with a Hubbard U, it put 14 formation energies 0.1 eV per atom below their measured enthalpies, and made volumes 5% too small, on average. Its competing phases and elements may have used any of our builds. Put on one zero, their energies agreed within 0.13 meV per atom in nine of ten, but about one magnetic run in fifty ended in another state."}, "notes": ["DFT took every step of the relaxation. No distortion of lower symmetry was looked for, except any that an order of spins or orbitals brings, so the crystal may be unstable against one.", "The hull is built from a list of measured and predicted phases of these elements, in the same method. Most of those were relaxed by a learned potential and then loosely by DFT, which in a few left the potential's cell as it was.", "The formation energy leaves out zero-point energy, which matters with so much hydrogen, and in our tests those of compounds rich in N–H bonds lay 0.06 to 0.19 eV per atom below their measured enthalpies.", "The cohesive energy is relative to free atoms, and not to free molecules.", "A label such as N1 counts that element's sites, in the structure's order.", "The formation energy is relative to N₂ molecules and H₂ molecules.", "Our list of phases has no other structure of this formula, so none was compared.", "In a crystal of molecules, the gap in r²SCAN+rVV10 was typically 35 to 45% narrower than by G₀W₀ in our tests."], "structure": {"cell": {"a": 9.768, "b": 3.587, "c": 10.274}, "sites": [["N", "4c", 0, 0.4468, 0.25], ["N", "4d", 0.25, 0, 0.1275], ["N", "8f", 0.152, 0.1281, 0.5521], ["N", "8f", 0.1892, 0.0786, 0.43], ["H", "8f", 0.0449, 0.3918, 0.6785], ["H", "8f", 0.0742, 0.2857, 0.2951]], "relaxed_in": "r²SCAN+rVV10", "before_relaxation": {"source": "a measured one from the Crystallography Open Database", "space_group": "Pcca", "cell": {"a": 9.399, "b": 3.954, "c": 10.362}, "sites": [["N", "4c", 0, 0.4453, 0.25], ["N", "4d", 0.25, 0, 0.1272], ["N", "8f", 0.156, 0.1485, 0.5531], ["N", "8f", 0.1917, 0.0921, 0.4322], ["H", "8f", 0.044, 0.43, 0.693], ["H", "8f", 0.063, 0.322, 0.289]]}}, "values": {"formation_energy_eV_per_atom": -0.003, "energy_above_hull_meV_per_atom": 213, "cohesive_energy_eV_per_atom": 3.81, "band_gap_eV": 5.71, "gap_is_direct": false, "least_direct_gap_eV": 5.77, "density_g_per_cm3": 1.63, "volume_Å3_per_atom": 9.0, "magnetic_order": "none", "dimensions_of_bonding": 0, "is_polar": false, "nearest_neighbours_Å": {"N–H": 1.03, "N–N": 1.31}, "neighbours": {"N1": "4 H (2 at 1.03 and 2 at 1.04 Å)", "N2": "2 N at 1.31 Å (108° apart)", "N3": "2 N at 1.31 and 1.32 Å (108° apart)", "N4": "2 N at 1.31 and 1.32 Å (108° apart)", "H1": "1 N at 1.03 Å, facing 1 N at 1.92 Å (N–H···N 172°)", "H2": "1 N at 1.04 Å, facing 1 N at 1.93 Å (N–H···N 160°)"}, "lowest_mixture_of_other_formulas": [{"formula": "NH3", "space_group": "P2_13", "share_of_atoms": 0.533, "formation_energy_eV_per_atom": -0.365, "structure_is_from": "the Materials Project"}, {"formula": "N2", "space_group": "P4_2/mnm", "share_of_atoms": 0.467, "formation_energy_eV_per_atom": -0.047, "structure_is_from": "the Materials Project"}], "energy_above_that_mixture_meV_per_atom": 213}, "measured": ["Measured at 150 K: a = 9.399 Å, b = 3.954 Å and c = 10.362 Å (Xu et al., Journal of Materials Chemistry A, 2019; COD 7237644). The relaxed volume is 6.5% smaller. In the measured cell, the relaxed fractional coordinates put every atom but H within 0.09 Å of its measured place, and every H within 0.22 Å. A measured place of H is often rough, above all where it was found with X-rays, which hardly see H and put it too near the atom that it is bonded to.", "Measured on NH4N5 (solid): density 1.486 g/cm³.", "Measured on NH4N5 (solid): density 1.52 g/cm³ (single crystal)."], "notes_on_the_results": {"notes": ["Its volume ends 7% smaller and its cell's b ends 9% shorter than in the measured structure from which it began. The calculation leaves out thermal and zero-point expansion.", "The strongest bonds, judged by their lengths, form separate NH₄ and N₅ groups, and the shortest contact between those is N–H at 1.92 Å. Between atoms other than H it is N–N at 2.93 Å.", "Started from a learned potential's guess instead, DFT ends with 32 of the 40 atoms over 0.15 Å from the places that are given, by up to 0.40 Å for N, in a cell that is strained by up to 33%. That is 44 meV higher for all 40 atoms together.", "The relaxed crystal is itself among the listed phases, and the Materials Project or the COD lists a sample in its space group.", "No moments survive from a start with parallel spins.", "The band gap is indirect, from the zone-boundary point k = (0.5, 0.5, 0) to Γ. The least direct gap lies at Γ. Here k is in the reciprocal axes of the conventional cell."]}, "run_times": {"relaxation_and_ground_state": ["The learned potential PET-MAD, first guess at the structure, which DFT may not use (40 atoms): 37 s on 4 vCPUs (AMD EPYC).", "r²SCAN+rVV10 single point, 2 runs (40 atoms, spin-polarised): 10 s (24 k-points) and 11 s (45 k-points) on 16 vCPUs (AMD EPYC).", "r²SCAN+rVV10 relaxation, 7 runs (40 atoms): from 7 s (36 k-points, 2 steps) to 20 s (45 k-points, 12 steps) on 16 vCPUs, summing to 87 s.", "r²SCAN+rVV10 single point with band energies, 2 runs (40 atoms, 32 k-points): 8 s (bands at 15 k-points) and 10 s (bands at 67 k-points) on 16 vCPUs (AMD EPYC).", "Together these used 36 vCPU-minutes."]}}